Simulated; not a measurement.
{"formula": "Ba2In2Sn5", "space_group": "P4/mmm", "property": "plasma frequency and Fermi velocity", "method": {"name": "r²SCAN", "program": "The DFT code and BoltzTraP2 26.3.1", "known_error": "In our tests on 28 metals, its plasma frequencies missed the measured ones by 13% in the median and were mostly too high, most of all in the magnets Fe and FeSn, at 1.7 and 2.6 times the measured."}, "notes": ["BoltzTraP2 interpolated the bands from 1240 irreducible k-points. The sums over the Fermi surface are at 300 K, without spin–orbit coupling. The plasma frequency is Drude's, unscreened. All electrons are taken to have one mean free path λ, which isn't calculated. Correlations that make electrons heavier are left out.", "The remaining notes are on the crystal's structure and ground state.", "r²SCAN puts grey tin, the reference for Sn, about 0.1 eV per atom too far below white tin, the metal (against the real difference in Mehl et al., arXiv:2010.07168). So a metal's formation energy can be about 0.1 eV too high for each Sn atom, as our fit to measured intermetallics also finds, with a wide scatter. That changes its energy above the hull only where elemental Sn is a competing phase."], "values": {"plasma_frequency_eV": 5.18, "rms_fermi_velocity_1e5_m_per_s": 8.25, "resistivity_times_mean_free_path_1e-16_ohm_m2": 16.0, "lowest_plasma_frequency_eV": 4.07, "highest_plasma_frequency_eV": 5.66, "resistivity_times_mean_free_path_along_best_axis_1e-16_ohm_m2": 14.1, "resistivity_times_mean_free_path_along_worst_axis_1e-16_ohm_m2": 21.9}, "structure": {"cell": {"a": 5.016, "c": 11.138}, "sites": [["Ba", "1a", 0, 0, 0], ["Ba", "1b", 0, 0, 0.5], ["In", "2h", 0.5, 0.5, 0.3733], ["Sn", "1c", 0.5, 0.5, 0], ["Sn", "4i", 0, 0.5, 0.2256]], "relaxed_in": "r²SCAN", "starting_structure": "a calculated one from the Alexandria database"}, "ground_state": {"method": "r²SCAN", "program": "dft", "energy_above_hull_meV_per_atom": 114, "magnetic_order": "none"}, "notes_on_the_results": {"notes": ["The plasma frequency is 5.66 eV in the ab plane and 4.07 along c, with a root mean square of 5.18. On their own k-mesh, these sums have 0.47 states per eV and atom at the Fermi level.", "The resistivity times λ is 14.1 × 10⁻¹⁶ Ω m² in the ab plane and 21.9 along c, with a harmonic mean of 16.0."]}, "run_times": {"this_property": ["r²SCAN single point with band energies (9 atoms, 192 k-points, bands at 40 k-points): 18 s on 4 vCPUs (AMD EPYC).", "r²SCAN single point with band energies, 8 runs (9 atoms, 192 k-points): from 11 s (bands at 195 k-points) to 34 s (bands at 1,240 k-points) on 16 vCPUs (AMD EPYC), summing to 2.4 min.", "BoltzTraP2, band interpolation and Boltzmann transport, 5 runs (9 atoms, 7 bands): from 7 s (40 irreducible k-points) to 18 s (1,240 irreducible k-points) on 4 vCPUs (Intel Xeon), summing to 51 s.", "Together these used 42 vCPU-minutes."]}}